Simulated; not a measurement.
{"material": "amorphous Si₅Te₇₇Se₁₈", "family": "selector and phase-change alloys", "design": {"base": "Te", "second": "Si", "second_percent": 5, "third": "Se", "third_percent": 18, "fourth": null, "fourth_percent": 0}, "nominal_atomic_percent": {"Se": 18.0, "Si": 5.0, "Te": 77.0}, "method": "One cell of this glass. A learned potential (a NEP) made a melt of about 100 atoms at 1400 K. The DFT code then cooled it on r²SCAN+rVV10's own forces, from 1200 to 300 K at 14 K/ps under 0.3 GPa, at Γ, with large-core PAW datasets, a cutoff of 300 eV, a smearing of 0.15 eV, steps of 7 fs and a loose convergence of the electrons. It then relaxed the atoms and the volume at 0 K, with its usual datasets. One cell's values scatter about the glass's. The load was chosen to bring six trial glasses near their measured densities when a learned potential cooled them. So fast a quench leaves more disorder than a real glass has, and the composition may really crystallise or unmix. The DFT code calculated the cells in r²SCAN+rVV10 at Γ, without spin. A cell counts as relaxed if no force is over 0.15 eV/Å. A learned potential proposes how the ions follow a strain or a field, and directions in which it slides are pinned. That can leave one cell's modulus a fifth too high. The moduli are Voigt's averages, an upper bound. Neighbours are counted within 0.4 Å of the sum of their covalent radii but not across four-membered rings, and their means are over the atoms. The mean bond length averages each kind of bond's median. The formation energy is from the elements' crystals, in the same build and at the same cutoff but on their own k-meshes, with no correction. The electrons' responses are plain r²SCAN's. ε∞ and the Born charges are by perturbation theory, on a shifted 2×2×2 mesh. The spectrum is the DFT code's, of independent electrons on a 2×2×2 mesh, with the empty bands raised by HSE06's shift. Tauc's line is fitted where α is 100,000 to 400,000 per cm. The index is at 1550 nm, from that spectrum alone. The index leaves out the defects' absorption, below the Tauc gap or under 0.25 eV in r²SCAN. From that cut up to the foot of the range of Tauc's fit, or to 0.2 eV above the cut if that is higher, ε₂ is capped by a curve of Tauc's form, (1 − cut/E)², which is scaled to meet the spectrum there, so that ε₂ falls to zero with no step. That shape is a choice. The cut, and the share of ε₂ that the cap keeps, are the whole glass's. A nearly gapless cell's index can be a fifth from the others'. In plain r²SCAN this cell's gap is 0.71 eV at Γ, but 0.53 eV on the spectrum's mesh, so a gap at Γ overstates its band gap.", "check_against_measurements": "None of these values has been checked against measurements.", "atoms_in_the_cell": {"Se": 18, "Si": 5, "Te": 77}, "density_g_per_cm3": 5.41, "youngs_modulus_gpa": null, "mean_coordination": 2.24, "mean_bond_length_angstrom": 2.701, "formation_energy_ev_per_atom": 0.05, "static_dielectric_constant": 31.046, "refractive_index": 4.328, "tauc_gap_ev": 0.682, "bulk_modulus_gpa": null, "shear_modulus_gpa": null, "electronic_dielectric_constant": 16.259, "hse06_gap_between_levels_at_gamma_ev": 1.016, "failures": [], "structure_relaxed_by_dft": {"cubic_cell_side_angstrom": 15.176, "positions_angstrom": {"Se": [[9.577, 0.957, 14.976], [12.016, 4.162, 11.744], [3.586, 14.151, 5.995], [15.053, 13.927, 7.111], [8.381, 0.145, 8.095], [7.865, 13.861, 11.294], [14.96, 7.334, 4.349], [6.358, 6.411, 1.326], [0.015, 4.017, 2.515], [3.087, 6.306, 3.381], [6.748, 2.273, 10.815], [0.951, 8.027, 12.112], [11.575, 13.191, 7.955], [13.845, 10.286, 6.779], [6.274, 4.492, 4.406], [0.646, 3.969, 6.515], [14.383, 11.679, 9.945], [6.718, 10.56, 0.688]], "Si": [[5.008, 5.243, 2.627], [1.974, 4.967, 1.853], [6.923, 0.191, 9.898], [8.694, 0.43, 1.839], [13.65, 12.296, 7.875]], "Te": [[1.326, 6.397, 15.023], [8.227, 11.075, 9.693], [3.189, 3.124, 12.091], [11.084, 0.007, 11.413], [1.413, 10.854, 4.225], [13.459, 9.49, 13.77], [2.05, 12.438, 7.136], [9.237, 6.688, 4.136], [13.952, 5.664, 6.004], [10.307, 5.476, 6.297], [8.588, 4.906, 13.078], [3.999, 0.57, 13.141], [7.833, 12.18, 14.302], [6.831, 8.212, 5.459], [13.687, 0.358, 10.617], [4.593, 14.391, 9.426], [5.554, 12.653, 12.631], [12.633, 3.092, 13.966], [1.814, 4.846, 8.627], [6.178, 0.469, 1.499], [2.518, 11.401, 11.872], [1.591, 9.701, 1.657], [14.421, 6.217, 11.311], [5.649, 11.865, 2.701], [8.984, 1.866, 3.962], [11.751, 3.111, 3.816], [13.866, 14.586, 3.477], [2.079, 9.147, 8.883], [13.71, 9.588, 1.394], [10.38, 7.619, 11.135], [7.118, 12.345, 7.436], [9.167, 10.747, 5.49], [1.027, 0.993, 3.538], [2.54, 8.074, 6.387], [10.303, 3.194, 9.649], [3.998, 5.844, 7.304], [7.057, 1.134, 13.926], [9.023, 13.197, 2.591], [10.62, 6.95, 0.779], [3.779, 5.661, 13.748], [4.268, 9.521, 2.968], [6.398, 8.425, 12.571], [8.698, 2.63, 7.356], [2.282, 0.436, 0.273], [10.882, 8.989, 3.941], [4.144, 10.534, 13.967], [3.052, 14.344, 3.475], [9.456, 8.746, 8.518], [13.811, 11.203, 4.406], [4.949, 10.595, 6.774], [11.378, 12.735, 12.621], [4.766, 9.795, 9.407], [14.043, 6.343, 2.14], [5.707, 2.814, 8.372], [4.855, 2.561, 5.26], [10.615, 13.132, 5.458], [3.798, 3.26, 1.52], [3.176, 7.02, 11.317], [6.479, 0.423, 4.553], [3.19, 1.597, 9.157], [11.397, 11.653, 1.567], [6.819, 3.91, 14.924], [12.533, 9.876, 10.467], [12.602, 1.524, 6.038], [7.249, 7.115, 7.892], [9.058, 9.563, 12.659], [12.413, 1.085, 1.877], [6.785, 6.016, 11.218], [12.714, 3.272, 8.157], [0.513, 3.352, 13.328], [1.689, 12.836, 0.539], [12.622, 13.435, 15.031], [10.446, 4.147, 0.454], [13.562, 7.661, 9.081], [15.097, 0.606, 12.966], [0.284, 12.286, 13.43], [12.228, 6.955, 13.643]]}}, "notes_on_the_results": {"why_null": "Values of youngs_modulus_gpa, bulk_modulus_gpa and shear_modulus_gpa that aren't known to be sound are left out."}, "run_times": ["melt and quench on a learned NEP in LAMMPS, and an anneal on PET-MAD-S 1.6, of which only 4 hot melts are used here, 6 runs (100 atoms): 931 to 2,088 s each on 4 vCPUs (AMD EPYC).", "r²SCAN+rVV10 dynamics in the DFT code, for one of a quench's four stages, 16 runs (100 atoms): 284 to 394 s each on one H100.", "r²SCAN+rVV10 relaxation, 4 runs (100 atoms): 229 to 335 s each on 8 vCPUs (Intel Xeon).", "r²SCAN optical spectrum and HSE06 levels in the DFT code, 4 runs (100 atoms): 173 to 464 s each on 16 vCPUs (AMD EPYC, Intel Xeon).", "r²SCAN+rVV10 elastic constants in the DFT code, with the ions' moves proposed by the learned potential PET-MAD-S 1.6, 4 runs (100 atoms): 348 to 562 s each on 16 vCPUs (AMD EPYC, Intel Xeon).", "r²SCAN response to a field in the DFT code, 3 runs (100 atoms): 26 to 36 s each on one H100.", "r²SCAN+rVV10 force constants in the DFT code, along moves proposed by the learned potential PET-MAD-S 1.6, 3 runs (100 atoms): 179 to 229 s each on 16 vCPUs (AMD EPYC, Intel Xeon)."]}